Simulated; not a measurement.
{"formula": "Ni5IrGe2", "space_group": "Pbam", "property": "electric field gradients and quadrupole couplings", "method": {"name": "r²SCAN", "program": "our DFT code", "known_error": "These runs use our DFT code's usual PAW data, as the ground state did."}, "notes": ["The gradients are for atoms at rest. Vzz is the tensor's principal value of largest size. A coupling is the size of eQVzz/h, for the isotope's tabulated quadrupole moment Q (Stone, IAEA, INDC(NDS)-0833, 2021). A site's number counts its element's sites in the structure's order.", "Spin–orbit coupling is left out, which can move the gradients at and beside Ir. In our tests it moved some heavy elements' by next to nothing, and Bi's in Bi₂Se₃ by over half.", "The gradients are those of the magnetic state, whose order, uneven filling of the orbitals or slight distortion can give a site a gradient or an asymmetry that the structure's symmetry forbids. Where it makes a site's atoms differ, the largest is given. An NQR line leaves out the hyperfine field of that order, which would split it."], "caution": "Some of these results are doubtful; see the notes after them.", "structure": {"cell": {"a": 5.128, "b": 10.201, "c": 3.572}, "sites": [["Ni", "2a", 0, 0, 0], ["Ni", "4g", 0.0131, 0.247, 0], ["Ni", "4h", 0.236, 0.8691, 0.5], ["Ir", "2c", 0, 0.5, 0], ["Ge", "4h", 0.2487, 0.1265, 0.5]], "relaxed_in": "r²SCAN", "starting_structure": "a calculated one from the Alexandria database"}, "values": {"sites": {"Ni1": {"Vzz_1e21_V_per_m2": -3.46, "asymmetry": 0.15, "isotope": "61Ni", "quadrupole_coupling_size_MHz": 13.6, "highest_NQR_line_MHz": 6.8}, "Ni2": {"Vzz_1e21_V_per_m2": -3.19, "asymmetry": 0.13, "isotope": "61Ni", "quadrupole_coupling_size_MHz": 12.5, "highest_NQR_line_MHz": 6.27}, "Ni3": {"Vzz_1e21_V_per_m2": -3.27, "asymmetry": 0.3, "isotope": "61Ni", "quadrupole_coupling_size_MHz": 12.8, "highest_NQR_line_MHz": 6.5}, "Ir": {"Vzz_1e21_V_per_m2": -24.5, "asymmetry": 0.31, "Vzz_axis": "at 87° to its shortest bond (to Ge)", "isotope": "191Ir", "quadrupole_coupling_size_MHz": 483, "highest_NQR_line_MHz": 245}, "Ge": {"Vzz_1e21_V_per_m2": 2.99, "asymmetry": 0.35, "isotope": "73Ge", "quadrupole_coupling_size_MHz": 14.2, "highest_NQR_line_MHz": 2.34}}}, "ground_state": {"method": "r²SCAN", "program": "our DFT code", "energy_above_hull_meV_per_atom": 25, "magnetic_order": "ferromagnetic"}, "notes_on_the_results": {"notes": ["By Löwdin's projections in our DFT code, Ir's d orbitals hold 8.12 electrons, and dxy + dx²−y² − (dxz + dyz)/2 − dz² is −0.08, with z along the axis of Vzz. These counts move charge from anions to cations, so they compare only between sites with like neighbours, and to about 0.03 electron. A positive imbalance makes Vzz more positive, but uneven p orbitals, which aren't counted, often outweigh it.", "The gradient at Ir is less sure than the known error says.", "The gradient at Ni1, Ni2 and Ni3 is less sure than the known error says. In our repeats of gradients over 0.3 × 10²¹ V/m² that passed our other checks, our DFT code's and VASP's sizes differed by over a quarter at 17 of 48 sites of Ni, against 4% of the sites of most other elements.", "At Ni1, Ni2, Ni3 and Ge, a coarser mesh of k-points may change the gradient by up to a quarter, or by 0.04 × 10²¹ V/m² where it is small.", "The remaining notes are on the crystal's structure and ground state.", "DFT often gives a metal weak moments that the real one lacks, so this one's may not be real."]}, "run_times": {"this_property": ["Our DFT code, r²SCAN single point with electric field gradients (16 atoms, 1,000 k-points, spin-polarised): 2.3 min on 16 vCPUs (Intel Xeon).", "Our DFT code, r²SCAN single point with electric field gradients on a coarser k-mesh as a check (16 atoms, 480 k-points, spin-polarised): 53 s on 16 vCPUs (Intel Xeon).", "Our DFT code, r²SCAN single point (16 atoms, 480 k-points, spin-polarised): 1.9 min on 16 vCPUs (Intel Xeon).", "Together these used 81 vCPU-minutes."]}}